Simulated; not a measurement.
{"formula": "Sr2InTaO6", "space_group": "C2/m", "property": "point defect", "of": {"defect": "In on Sr's site"}, "method": {"name": "r²SCAN supercell at one k-point, searched from several starting structures in PBEsol, relaxed in VASP, given its energies by single points in our DFT code, corrected for its size, and set against HSE06's band edges", "program": "VASP 6.6.1 for the supercells' structures, with our DFT code for their energies, our DFT code for the band edges and the permittivity, and pydefect 0.10.1 for the correction", "known_error": "This sort of defect wasn't checked systematically, but donors' levels deeper than 0.1 eV were 0.4 eV from measured ones on average, and anion vacancies' 0.6 eV; formation energies were 0.5 eV off for Schottky and Frenkel pairs, nearly all in halides, and a like calculation of neutral oxygen vacancies was 0.8 eV off. All those tests but the oxygen vacancies' had VASP's energies for the supercells, and not our DFT code's. The cells weren't relaxed again in our DFT code, which would usually change the energies only slightly. A capture's relaxation and emission peak are more sensitive to that."}, "notes": ["Charges from +1 to −3 were calculated, in a supercell of 60 atoms whose images lie 9.9 Å apart. There, at one mean-value k-point, away from Γ, VASP relaxed 19 defect structures with PBEsol, and then, with r²SCAN, the best at each charge that the defect held. A relaxation stops, often at its first step in the second functional, once it is predicted to gain under 4 meV more in the first or 8 meV in the second, and that gain is counted. One that runs out of steps may have up to 50 meV left. The size correction (after Kumagai and Oba) uses a static permittivity of 18 to 32 by axis.", "Only the nearest neighbours are listed, so longer bonds may be left out. In such a compound of Ta, HSE06's gap may be too wide as well as too narrow, and the levels' depths err with it. The edges' error also passes into the formation energies of charged states, and of those with a shallow or localised carrier.", "The remaining notes are on the crystal's structure and ground state.", "In a wide-gap oxide of Ti, V, Nb, Ta, Mo or W, the gap in r²SCAN is typically 0 to 15% below the measured edge of absorption, by our tests."], "caution": "Some of these results are doubtful; see the notes after them.", "structure": {"cell": {"a": 9.923, "b": 5.746, "c": 5.785, "beta": 125.39}, "sites": [["Sr", "4i", 0.2495, 0, 0.7412], ["In", "2a", 0, 0, 0], ["Ta", "2d", 0, 0.5, 0.5], ["O", "4i", 0.261, 0, 0.1848], ["O", "8j", 0.0415, 0.2585, 0.3029]], "relaxed_in": "r²SCAN", "starting_structure": "a calculated one from the Materials Project"}, "values": {"host_band_gap_eV": 5.72, "stable_charges": [1, -1, -3], "transition_levels": [{"charges": "+1/-1", "above_valence_band_eV": 3.37, "below_conduction_band_eV": 2.35}, {"charges": "-1/-3", "above_valence_band_eV": 5.13, "below_conduction_band_eV": 0.59}], "formation_energy_with_fermi_level_at_valence_band_top_eV": {"+1": -1.9, "0": 1.84, "-1": 4.84, "-2": 10.32, "-3": 15.1}, "formation_energy_with_fermi_level_in_mid_gap_eV": 0.96, "growth_for_these_energies": {"favours_the_defect": "most", "chemical_potentials_from_elements_at_0_K_eV": {"In": -0.03, "Sr": -3.72}, "in_equilibrium_with": ["solid InO from Alexandria", "solid In₂O₃ from the Materials Project", "solid Sr₂Ta₂O₇ from the Materials Project"]}, "opposite_growth": {"chemical_potentials_from_elements_at_0_K_eV": {"In": -3.45, "Sr": -4.85}, "in_equilibrium_with": ["O₂ gas at 1000 K and 1 bar", "solid Sr₆Ta₂O₁₁ (structure by analogy)"], "adds_to_formation_energy_eV": 2.28}, "capture_of_a_carrier": {"charge_before": -1, "captures": "hole", "zero_phonon_line_eV": 3.01, "relaxation_energy_eV": 1.34, "mean_phonon_energy_meV": 35, "huang_rhys_factor": 38.0, "classical_barrier_to_nonradiative_capture_eV": 0.52, "emission_peak_if_radiative_eV": 1.67, "emission_width_at_300_K_eV": 0.66}}, "ground_state": {"method": "r²SCAN", "program": "our DFT code", "energy_above_hull_meV_per_atom": 0, "magnetic_order": "none"}, "notes_on_the_results": {"notes": ["Aligned by the mean electrostatic potential, HSE06's valence-band top lies 0.75 eV below r²SCAN's, and its conduction-band bottom 0.30 eV above r²SCAN's, whose gap is 4.67 eV with the supercell's settings. These values leave out spin–orbit coupling, which narrows the ground state's gap by 0.02 eV. Unless it is said below, a deep level stays put while those edges move, so its depth changes by that edge's shift.", "The formation energies and levels are from single points in our DFT code with r²SCAN, at the same k-point, on the structures that VASP relaxed: the perfect cell's and the defect's at charges of +1, 0, −1, −2 and −3. The elements' energies are our DFT code's too, as the chemical potentials are. The structures, the spins, the orbitals that decide which states count and the relaxation that follows a capture are VASP's. So are r²SCAN's own gap and band edges above, and the energy by which the perfect crystal traps a carrier, which therefore compares only roughly with the energies here.", "The level (+1/−1) takes more than one electron at once (negative U), and there the charge 0 lies 0.37 eV higher. The level (−1/−3) takes more than one electron at once (negative U), and there the charge −2 lies 0.35 eV higher.", "At a charge of +1, it has 5 O at 2.19 to 2.25 Å, where Sr had 7 O at 2.50 to 2.92 Å (of which 2 O are now 3.13 Å away). At a charge of −1, it has 9 O at 2.55 to 3.09 Å, where Sr had 9 O at 2.50 to 3.12 Å. At a charge of −3, it has 9 O at 2.73 to 3.14 Å and 1 In at 3.00 Å, where Sr had 9 O at 2.50 to 3.12 Å, and lies 0.3 Å off the site, and 4 O atoms have moved 0.6 to 0.8 Å away from the defect's site.", "At a charge of −1 the defect can capture a hole from the valence-band top, which frees 3.01 eV. The atoms then move, by 6.5 amu^½ Å in mass-weighted distance, and give 1.34 eV to phonons, so the emission peaks at 1.67 eV. Of that relaxation, 0.41 eV is the correction for the cell's size, mostly for the ions' polarisation beyond it. The motion and its forces are only those within the cell. By the forces that set off that motion, the phonons' mean energy is 35 meV, and so the Huang–Rhys factor is 38. That makes the band 0.51 eV wide at half its height in the cold, and 0.66 eV at 300 K. The two states' parabolas cross 0.52 eV up, which is the classical barrier to capture without light. Any error in HSE06's gap passes into these energies. This capture is at the level (0/−1), 3.01 eV above the valence-band top and 2.72 eV below the conduction-band bottom. That isn't among the levels above, since the state at a charge of 0 misses being stable by 0.37 eV where it comes nearest. In that state, with one unpaired electron and 50% of the atoms' spin on one In, it has 5 O at 2.36 to 2.60 Å, where Sr had 7 O at 2.50 to 2.92 Å (of which 2 O are now 3.12 Å away). Stiff modes rule the phonons' mean energy, so the Huang–Rhys factor is a lower bound. The hole is taken from its band's edge, though by this method it first traps itself in this crystal, by 0.60 eV, which would lower the zero-phonon line by as much. In our tests in GaN, this method's emission peaks were 0.15 to 0.9 eV too low.", "O₂ is taken as no richer than at 1000 K and 1 bar, and all else is at 0 K. With the Fermi level less than 1.90 eV above the valence-band top, or less than 0.88 eV below the conduction-band bottom, its energy is below zero, so it would form until it had pushed the Fermi level back.", "Another form of this crystal is 4 meV per atom lower, so this one may be unstable to a distortion that this supercell can't hold."]}, "run_times": {"this_property": ["Our DFT code, r²SCAN single point, 7 runs: from 10 s (10 atoms, 4×4×4 k-mesh) to 38 s (60 atoms, 1 k-point, spin-polarised) on 4 vCPUs, summing to 2.5 min.", "Our DFT code, HSE06 single point with band energies (10 atoms, 48 k-points, bands at 4 k-points): 37 s on 16 vCPUs (AMD EPYC).", "Our DFT code, r²SCAN single point with band energies (10 atoms, 5×5×5 k-mesh, bands at 4 k-points): 11 s on 4 vCPUs (AMD EPYC).", "Our DFT code, r²SCAN DFPT Γ-point phonons, permittivity and Born charges with their ground state (10 atoms, 4×4×4 k-mesh, further k-points of its own for the field's response): 16 s on 16 vCPUs (AMD EPYC).", "pydefect, finite-size charge corrections, 21 runs: 2 to 5 s each on 4 vCPUs, summing to 61 s.", "Its runs, timed or not, include those on the perfect crystal, and any on an element, but not those behind its hull of competing phases."]}}